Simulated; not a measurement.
{"formula": "Sr3MgTa2O9", "space_group": "P-3m1", "property": "lattice thermal conductivity", "of": {"temperature_K": 300}, "method": {"name": "harmonic phonons by finite displacements in r²SCAN", "program": "Our DFT code for the forces and phonopy 4.13 for the interpolation, with our own scripts for the force constants and sums", "known_error": "In our tests of r²SCAN, 11 of 136 crystals with a measured structure had an imaginary mode, and in 7 crystals whose lowest mode was at 20i to 73i cm⁻¹, VASP's lay within 9 cm⁻¹ of it."}, "notes": ["The values leave out spin–orbit coupling.", "The remaining notes are on the crystal's structure and ground state.", "A real form can lie above another if it is made at high pressure or temperature. DFT can also misrank two forms, as r²SCAN puts rutile above anatase, and hcp Co above bcc.", "In a wide-gap oxide of Ti, V, Nb, Ta, Mo or W, the gap in r²SCAN is typically 0 to 15% below the measured edge of absorption, by our tests."], "caution": "Some of these results are doubtful; see the notes after them.", "values": {"conductivity_W_per_m_K": null}, "structure": {"cell": {"a": 5.656, "c": 6.954}, "sites": [["Sr", "1a", 0, 0, 0], ["Sr", "2d", "1/3", "2/3", 0.3376], ["Mg", "1b", 0, 0, 0.5], ["Ta", "2d", "1/3", "2/3", 0.8209], ["O", "3e", 0.5, 0, 0], ["O", "6i", 0.1692, 0.8308, 0.672]], "relaxed_in": "r²SCAN", "starting_structure": "a calculated one from the Materials Project"}, "ground_state": {"method": "r²SCAN", "program": "our DFT code", "energy_above_hull_meV_per_atom": 10, "magnetic_order": "none"}, "notes_on_the_results": {"notes": ["No conductivity was calculated, since the Boltzmann equation needs every phonon to be real.", "There are imaginary modes at 3 of the 4 wavevectors that were calculated. The lowest calculated mode is 132i cm⁻¹ at A. It has 100% of its kinetic energy on O. O moves furthest. So the crystal would distort at 0 K, unless zero-point motion prevents it. Heat can make such a structure stable, which harmonic phonons can't show.", "The remaining notes are on the crystal's structure and ground state.", "The crystal lies 10 meV per atom above another structure of this formula, one from our own calculations in space group P-3c1."]}, "run_times": {"this_property": ["Our DFT code, r²SCAN single point, 17 runs (15 atoms, 4×4×4 k-mesh): 10 to 20 s each on 4 vCPUs (AMD EPYC), summing to 5.2 min.", "Our DFT code, r²SCAN single point, 36 runs (30 atoms, 32 k-points): 11 to 20 s each on 16 vCPUs (AMD EPYC), summing to 8.1 min.", "Our DFT code, r²SCAN DFPT permittivity and Born charges with their ground state (15 atoms, 4×4×4 k-mesh, further k-points of its own for the field's response): 13 s on 16 vCPUs (AMD EPYC).", "phonopy, phonon spectrum and thermal properties from given force constants (15 atoms): 4 s on 4 vCPUs (AMD EPYC).", "phonopy, phonon density of states from given force constants (15 atoms): 2 s on 4 vCPUs (AMD EPYC).", "Together these used 2.6 vCPU-hours."]}}